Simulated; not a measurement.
{"formula": "La2Au", "space_group": "Pnma", "property": "surface energy and work function", "of": {"face": "(1 0 1)", "terminations": ["half a plane of La, with La at 0.68 Å beneath it as cut", "half a plane of La, with Au at 0.64 Å beneath it as cut"]}, "method": {"name": "r²SCAN on a slab", "program": "dft", "known_error": "In our r²SCAN tests, work functions were 0.2 eV too low on average and up to 0.7 (37 faces of 16 crystals), and five elements' mean surface energies within 21% of measurement; compounds' are untested."}, "notes": ["The surface stress is rough: in our test on one face of a metal, it went from 0.8 to 1.9 N/m with the mesh and the thickness.", "The cut leaves half of one plane on each side, and a face that ends in a whole plane can have very different values.", "The cut breaks 16.0 La–Au (3.05 to 3.93 Å) and 15.2 La–La (3.60 to 4.02 Å) bonds per nm², for the two new faces together.", "The slab's two sides differ, so its energy and stress are their means, and any pair of numbers is in the order of the terminations.", "The slab is bare and stoichiometric. A learned potential (PET-OMat) chose its cut and starting positions, from which r²SCAN relaxed it, with its middle held. A reconstruction may have been missed, and no other thickness was tried.", "The values leave out spin–orbit coupling."], "values": {"mean_surface_energy_J_per_m2": 0.96, "work_function_eV": [2.83, 2.91], "mean_tensile_surface_stress_averaged_over_directions_N_per_m": 1.1, "outer_atoms_move_out_from_slab_middle_A": [{"La": -0.23}, {"La": -0.4}]}, "structure": {"cell": {"a": 7.466, "b": 5.173, "c": 9.511}, "sites": [["La", "4c", 0.0004, 0.25, 0.1723], ["La", "4c", 0.1499, 0.25, 0.5922], ["Au", "4c", 0.2416, 0.25, 0.9084]], "relaxed_in": "r²SCAN", "starting_structure": "a calculated one from the Materials Project", "slab": {"atoms": 48, "thickness_A": 11.7, "surface_cell": {"a": 10.35, "b": 12.09, "gamma": 90.0}}}, "ground_state": {"method": "r²SCAN", "program": "dft", "energy_above_hull_meV_per_atom": 0, "magnetic_order": "none"}, "notes_on_the_results": {"notes": ["Another cut of this face gives 0.92 J/m², as the mean of its two sides.", "Another cut of this face gives 0.97 J/m²."]}, "run_times": {"this_property": ["The learned potential PET-OMat, first guess at the structure, which DFT may not use (12 atoms): 8 s on 4 vCPUs (Intel Xeon).", "The learned potential PET-OMat, screening and relaxations of candidate slabs, 4 runs (at most 112 atoms): from 32 s (1 face) to 3.4 min (13 faces) on 16 vCPUs, summing to 6.3 min.", "r²SCAN relaxation in a fixed cell, 6 runs (cell with vacuum): from 57 s (24 atoms, 21 k-points, 7 steps) to 5.4 min (48 atoms, 12 k-points, 6 steps) on 16 vCPUs (AMD EPYC), summing to 13 min.", "r²SCAN single point, 11 runs: from 24 s (12 atoms, 594 k-points) to 4.3 min (48 atoms, 30 k-points, cell with vacuum) on 16 vCPUs (AMD EPYC), summing to 17 min.", "Together these used 9.6 vCPU-hours.", "These runs were for 6 cuts of its faces together."]}}